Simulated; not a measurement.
{"what": "the Ti 2p and N 1s XPS lines at a defect", "defect": "interstitial H", "place": "3.2 Å inside the electrode from interface 1", "stack": "amorphous HfO₂ between TiN(001) electrodes", "series": ["XPS lines: Interstitial H, in a stack of amorphous HfO₂ between TiN(001) electrodes, by its depth", "XPS lines: Interstitial H inside the electrode, for amorphous HfO₂ between electrodes, by the electrode"], "model": "The clean cell has 289 atoms and an area of 116 Å², with sides of 10.8 and 10.8 Å. It repeats the electrode and the oxide with no vacuum, so it's a shorted capacitor with two interfaces, whose outer planes of metal are 18.8 Å apart. The electrode is 5 atomic planes of rock-salt TiN(001). It has r²SCAN's lattice. The oxide has its exact formula, with no further oxygen for the electrode. So thin a glass lies partly in layers along the electrodes. The learned potential PET-MAD melted the oxide and cooled it over 19 ps to its bulk's density, with springs that kept the electrode whole and the layers from mixing. r²SCAN took the lowest of 3 such stacks, tried 14 local disturbances on it (none of the last round lowered it by over 0.06 eV), and relaxed its atoms and period. It is one model, and a real interface has many structures. A barrier comes from a straight line through the oxide's inner potentials, extended towards the metal, though in a glass they can bend. ", "method": "XPS binding energies by ΔSCF in VASP 6.6.1, with plane waves to 420 eV and PAW potentials, in the meta-GGA r²SCAN, the meta-GGA LAK and the GGA PBEsol, each self-consistent. A binding energy is the total energy with one core electron taken from one atom, less the ground state's, with the atoms held. The valence electrons relax about the hole. The hole is spherical and has no spin, and the other core electrons are frozen, so there are no multiplets, spin–orbit splittings, satellites or widths. The structures were relaxed beforehand in our DFT code's r²SCAN. The runs have the one k-point (¼, ¼, 0), 0.2 eV of Gaussian smearing and no spin. The electron goes to the Fermi level, so the cell stays neutral. The hole's periodic images are removed by this study's own model of a Gaussian charge between grounded plates, with the oxide's calculated optical permittivity. The metal's electrons screen the hole, partly on its own atom, whose gain is counted in the bands within about 1 eV of the Fermi level. Holes are made only in the metal and within about 5.5 Å of it, since in so small a cell a further one and its images can pull the oxide's conduction band down to the Fermi level. The defect has the lowest form that a search found near its site, from starts that were built by rule or proposed by learned potentials. It's named as it was built, and its bonds show what it became. Only a few of the added and near atoms have a hole. Most near ones were picked for a bond to an added atom or for the largest change of their potential in our DFT code, so they aren't typical. The Fermi level sets its charge. Its own images are removed by that model too, with the static permittivity and a charge that is fitted to the far atoms' levels. The PAW files are H, Hf_sv_GW, N, O and Ti_sv. Where mixing didn't settle, a run went on by direct minimisation, and any error from FEXCP is that first try's.", "known_errors": "Against measurements, this study's HSE06 values (r²SCAN's at metals) were off on average by 0.32 eV (28.4%) in 55 shifts of atoms at interfaces or defects (with the right sign in 50 of the 51 of 0.3 eV or more), 0.33 eV (12.1%) in 16 shifts between layers (with the right sign in 16 of the 16 of 0.3 eV or more) and 0.42 eV (42% of a typical shift of 1 eV) in 38 lines counted from another element's or from a metal's Fermi level. Our marks are 25% with nine right signs in ten for each of the first two groups, and 0.5 eV for the third. By those, the first misses. Without GeO₂'s values, whose miss led us to change Ge's PAW file, the first group was 0.29 eV (26.6%) off, and the first misses. 49 more measured values have no calculated one. A measured peak's assignment to a bonding is itself often inferred, and some were measured on another shell, as Ga's and Ge's 3d. As a test of the frozen core, HSE06's shifts between gas molecules were set against all-electron ΔSCF in PySCF: Ti 2p was, in one shift, 0.29 eV (7%) too large; N 1s was, on average over 5 shifts, 0.07 eV (2%) off. The oxide's binding energies include this model's interface dipole, and are probably too high: against 18 measurements, such stacks' barriers for electrons in our DFT code's HSE06 were 0.8 eV off on average (25%) with oxidised interfaces and 1.3 eV (42%) with stoichiometric ones, mostly too low. In r²SCAN, in two stacks on Ru, a 4 × 4 mesh of k-points lowered the metal's line by 0.12 to 0.13 eV, which can be most of a metal atom's shift, and six of the oxide's by up to 0.06 eV (6% of a shift of 1 eV). In four stacks, twice the area moved eight of the oxide's lines by −0.07 to +0.12 eV. It raised most those whose hole draws part of an electron into the oxide, as happens where the barrier is low. ", "conventions": "A shift is positive where the binding energy is higher, and counts from a layer's mean line in the clean stack: Ti 2p and N 1s from that of the electrode. A mean line is that of the layer's regular inner atoms, with their mean initial state and the mean screening of up to three of them. In the oxide they are those 3 to 5.5 Å from the metal, which screens them more than it would a thick film, and so unevenly that this zero is uncertain by a few tenths of an eV. A shift's initial-state part is that of the core's Kohn–Sham level in the ground state, and its final-state part is the rest, which comes from how the hole is screened. Each binding energy is calculated as a difference from the same line in a gas, and put on an absolute scale by the measured Ti 2p₃/₂ at 465.4 eV in TiCl₄ (as given in Kahk, Faraday Discuss., 236, 364, 2022) and N 1s at 405.56 eV in NH₃ (as given in Huang, J. Chem. Theory Comput., 20, 7990, 2024). A shift uses no measured value. Bader charges are our DFT code's, in r²SCAN, without the hole. Atoms keep their numbers in the clean stack. A depth counts from the plane that divides two layers, which an interface's own atoms can lie on either side of. Added atoms follow the last. A change is an atom's binding energy with the defect, less its own in the clean stack. Places in Å count from the defect's centre, with z across the layers.", "mean_lines_of_the_clean_stack": [{"line": "Ti 2p", "layer": "electrode", "inner_atoms": 13, "of_which_a_hole_counts_in_the_mean": 1, "shift_eV": "the zero", "Ti 2p₃/₂ binding energy from the Fermi level, eV": {"r²SCAN": 455.18, "LAK": 455.05, "PBEsol": 455.61}, "standard_deviation_of_their_initial_state_shifts_in_PBEsol_eV": 0.03}, {"line": "N 1s", "layer": "electrode", "inner_atoms": 13, "of_which_a_hole_counts_in_the_mean": 1, "shift_eV": "the zero", "N 1s binding energy from the Fermi level, eV": {"r²SCAN": 397.13, "LAK": 397.06, "PBEsol": 397.36}, "standard_deviation_of_their_initial_state_shifts_in_PBEsol_eV": 0.05}], "the_same_atoms_in_the_clean_stack": [{"atom": "Ti86", "place": "2.1 Å into the electrode from the electrode's outer plane at interface 1", "bonds_angstrom": {"N106": 2.098, "N92": 2.1, "N82": 2.11, "N79": 2.112, "N54": 2.114, "N83": 2.132}, "bader_charge": 1.83, "Ti 2p shift, eV": {"r²SCAN": -0.14, "LAK": -0.13, "PBEsol": -0.13}, "parts_of_PBEsol's_shift_eV": {"initial_state": -0.12, "final_state": -0.01}, "Ti 2p₃/₂ binding energy from the Fermi level, eV": {"r²SCAN": 455.04, "LAK": 454.92, "PBEsol": 455.48}}, {"atom": "N99", "place": "2.1 Å into the electrode from the electrode's outer plane at interface 1", "bonds_angstrom": {"Ti129": 2.062, "Ti102": 2.095, "Ti77": 2.102, "Ti93": 2.108, "Ti104": 2.114, "Ti101": 2.115}, "bader_charge": -1.85, "N 1s shift, eV": {"r²SCAN": 0.29, "LAK": 0.29, "PBEsol": 0.27}, "parts_of_PBEsol's_shift_eV": {"initial_state": 0.19, "final_state": 0.08}, "N 1s binding energy from the Fermi level, eV": {"r²SCAN": 397.42, "LAK": 397.35, "PBEsol": 397.63}}], "with_the_defect": [{"place": "3.2 Å into the electrode from the electrode's outer plane at interface 1", "new_bonds_angstrom": {"Ti64–H290": 1.8, "Ti74–H290": 1.84, "Ti86–H290": 1.77, "Ti102–H290": 1.78}, "atoms_with_a_hole": [{"atom": "Ti86", "which": "bonded to the added H", "place": "2.1 Å into the electrode from the electrode's outer plane at interface 1", "bonds_angstrom": {"H290": 1.768, "N106": 2.107, "N79": 2.135, "N83": 2.147, "N92": 2.153, "N82": 2.155, "N54": 2.167}, "bader_charge": 1.8, "Ti 2p shift, eV": {"r²SCAN": -0.19, "LAK": -0.18, "PBEsol": -0.19}, "parts_of_PBEsol's_shift_eV": {"initial_state": -0.17, "final_state": -0.02}, "Ti 2p₃/₂ binding energy from the Fermi level, eV": {"r²SCAN": 454.99, "LAK": 454.87, "PBEsol": 455.42}, "change_eV": {"r²SCAN": -0.05, "LAK": -0.05, "PBEsol": -0.05}, "parts_of_PBEsol's_change_eV": {"initial_state": -0.04, "final_state": -0.01}}, {"atom": "N99", "which": "3.5 Å from the defect's centre", "place": "2.1 Å into the electrode from the electrode's outer plane at interface 1", "bonds_angstrom": {"Ti129": 2.061, "Ti77": 2.109, "Ti102": 2.112, "Ti93": 2.119, "Ti101": 2.122, "Ti104": 2.13}, "bader_charge": -1.84, "N 1s shift, eV": {"r²SCAN": 0.22, "LAK": 0.22, "PBEsol": 0.21}, "parts_of_PBEsol's_shift_eV": {"initial_state": 0.15, "final_state": 0.06}, "N 1s binding energy from the Fermi level, eV": {"r²SCAN": 397.35, "LAK": 397.28, "PBEsol": 397.57}, "change_eV": {"r²SCAN": -0.07, "LAK": -0.07, "PBEsol": -0.06}, "parts_of_PBEsol's_change_eV": {"initial_state": -0.04, "final_state": -0.02}}], "near_atoms_angstrom": {"H290": [0.0, 0.0, 0.0], "Ti86": [-1.19, 0.81, 1.02], "Ti102": [1.2, -0.8, 1.03], "Ti64": [-0.81, -1.22, -1.06], "Ti74": [0.84, 1.23, -1.08], "N54": [-1.32, 0.89, -1.14], "N70": [1.33, -0.87, -1.14], "N92": [0.89, 1.33, 1.15], "N82": [-0.89, -1.32, 1.18], "N106": [-1.23, 0.84, 3.13], "N122": [1.23, -0.8, 3.15], "N99": [1.65, -2.87, 1.07], "N59": [-0.4, -3.3, -1.03], "N83": [-3.3, 0.42, 1.04], "N60": [-2.89, -1.65, -1.04], "N91": [3.31, -0.41, 1.03], "N30": [-0.81, -1.24, -3.17]}, "PBEsol's initial-state changes of the near atoms' lines, with no hole, eV": {"Ti86 2p": -0.04, "Ti102 2p": -0.03, "Ti64 2p": -0.01, "Ti74 2p": 0.01, "N54 1s": -0.04, "N70 1s": -0.04, "N92 1s": -0.01, "N82 1s": -0.02, "N106 1s": -0.02, "N122 1s": -0.02, "N99 1s": -0.04, "N59 1s": -0.02, "N83 1s": -0.03, "N60 1s": -0.04, "N91 1s": -0.03, "N30 1s": -0.02}}], "agreement_of_the_functionals_on_the_changes": {"margin": 0.1, "all methods": {"on_each_atom's_sign": {"agree": 0, "disagree": 0, "too_close_to_tell": 2}, "on_each_pair's_order": {"agree": 0, "disagree": 0, "too_close_to_tell": 1}}, "LAK against r²SCAN": {"on_each_atom's_sign": {"agree": 0, "disagree": 0, "too_close_to_tell": 2}, "on_each_pair's_order": {"agree": 0, "disagree": 0, "too_close_to_tell": 1}, "mean_difference": 0.0, "mean_absolute_difference_as_percent_of_the_mean_size": null, "mean_absolute_difference_in_changes_between_atoms_as_percent_of_their_mean_size": null}, "PBEsol against r²SCAN": {"on_each_atom's_sign": {"agree": 0, "disagree": 0, "too_close_to_tell": 2}, "on_each_pair's_order": {"agree": 0, "disagree": 0, "too_close_to_tell": 1}, "mean_difference": 0.005, "mean_absolute_difference_as_percent_of_the_mean_size": null, "mean_absolute_difference_in_changes_between_atoms_as_percent_of_their_mean_size": null}}, "median minutes for one hole on 32 CPUs, with each functional starting from the last one's orbitals": {"PBEsol": 11.3, "r²SCAN": 8.7, "LAK": 10.1}, "run_times": ["single points of the ground state in VASP, in PBEsol, then r²SCAN, then LAK, 2 runs (289 to 290 atoms): 1,468 to 3,055 s each on 32 vCPUs (AMD EPYC, Intel Xeon).", "single points with a core hole in VASP, in PBEsol, then r²SCAN, then LAK, 6 runs (289 to 290 atoms): 1,573 to 4,070 s each on 32 vCPUs (AMD EPYC, Intel Xeon)."]}